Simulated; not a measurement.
{"material": "amorphous Nb₀.₆Hf₀.₄O₁.₉₇N₀.₂₂ on GaN", "family": "amorphous insulators on GaN and silicon carbide", "design": {"channel": "GaN", "host": "Nb", "guest": "Hf", "share": 0.4, "nitrogen": 0.1}, "what": "one periodic stack of amorphous Nb₀.₆Hf₀.₄O₁.₉₇N₀.₂₂ and GaN(0001), with two interfaces", "formula": "Ga120Hf13Nb20H18N128O73", "method": "Quenched from the melt with the learned potential PET-MAD, and partly relaxed in r²SCAN with the channel's inner planes held. The barriers use this stack's line-up, HSE06 edges for the channel, and dielectric-dependent PBE0 edges for the vibrating glass. The channel is two mirrored halves, whose backs are capped with hydrogen and face each other across a gap.", "check_against_measurements": {"summary": "Barriers for holes were compared with 18 photoemission values from three groups, mostly of simple oxides on GaN. A change of insulator within one group's values was 0.63 eV off, against 1.03 eV for predicting no change, but among the metal oxides alone it was hardly better than predicting no change. Barriers for electrons failed the same check (1.6 eV off, no better than no change), and oxynitrides, the interface's own dipole and the other properties are unchecked.", "properties": {"barrier for holes": {"bar": "missed, with an error in a change of 0.63 eV, where 0.5 was allowed and predicting no change gives 1.03", "least_change_taken_as_resolved": "0.65 eV"}}, "failed": {"barrier for electrons": "an error in a change of 1.63 eV, against a bar of 0.50 and 1.60 for predicting no change"}}, "known_limit": "Against 12 measured cases on GaN and SiC, ten of this method's conduction edges were within about 0.8 eV, as often high as low. MgO's was about 3 eV too low, and that of an oxide of Al and Ti 1.5 eV too high. So a change in the barrier for electrons between insulators was no better than predicting none.", "caveats": ["By our own rule, a cell is partly crystallised if its cations' strongest Bragg peak is over half a perfect crystal's. Glassy ones have 0.15 to 0.4 of it, and some lie between.", "The hybrid's gaps of these glasses can miss those of real films by about 2 eV either way. Silica's is 9.9 eV against a measured 8.9 (Afanas'ev and Stesmans, 2000), and MgO's barriers on GaN are 2.3 eV for holes and 0.1 for electrons, against a measured 1.2 and 2.8 (Supardan and colleagues, 2019)."], "quench_ps": 13.8, "partly_crystallised": false, "strongest_bragg_peak_of_the_cations": 0.465, "barriers_ev": {"electrons": 0.752, "holes": 0.404}, "r2scan_gap_at_one_k_point_ev": 2.197, "largest_force_left_ev_angstrom": 0.102, "structure_from_learned_potential": {"lattice_angstrom": [[9.567, 5.524, 0.0], [-9.567, 5.524, 0.0], [0.0, 0.0, 46.84]], "sites_fractional": [["Ga", 0.9938, 0.498, 0.6005], ["Ga", 0.1643, 0.8343, 0.5993], ["Ga", 0.0032, 0.0055, 0.5985], ["Ga", 0.1663, 0.3377, 0.5992], ["Ga", 0.3292, 0.6717, 0.5976], ["Ga", 0.329, 0.1651, 0.5971], ["Ga", 0.4917, 0.5027, 0.5991], ["Ga", 0.6683, 0.8381, 0.5993], ["Ga", 0.4975, 0.0045, 0.5987], ["Ga", 0.6645, 0.3368, 0.5975], ["Ga", 0.8294, 0.6667, 0.6003], ["Ga", 0.8327, 0.1701, 0.5975], ["N", 0.1596, 0.6652, 0.5858], ["N", 0.3304, 0.9987, 0.5844], ["N", 0.1671, 0.1726, 0.5845], ["N", 0.3283, 0.5043, 0.5846], ["N", 0.5002, 0.8383, 0.5853], ["N", 0.4957, 0.337, 0.5857], ["N", 0.6629, 0.6677, 0.5862], ["N", 0.8347, 0.0025, 0.5854], ["N", 0.665, 0.1693, 0.5849], ["N", 0.8313, 0.5021, 0.5849], ["N", 0.9973, 0.8344, 0.5864], ["N", 0.9995, 0.3357, 0.5854], ["Ga", 0.1651, 0.666, 0.5438], ["Ga", 0.3329, 0.9992, 0.5432], ["Ga", 0.1666, 0.1677, 0.5432], ["Ga", 0.3325, 0.5002, 0.5433], ["Ga", 0.5004, 0.8342, 0.5436], ["Ga", 0.4995, 0.3342, 0.5436], ["Ga", 0.6665, 0.6666, 0.5441], ["Ga", 0.8336, 0.0, 0.5435], ["Ga", 0.6663, 0.1668, 0.5433], ["Ga", 0.8338, 0.5007, 0.5437], ["Ga", 0.9995, 0.833, 0.5441], ["Ga", 0.0005, 0.3343, 0.5437], ["N", 0.0, 0.5, 0.5299], ["N", 0.1667, 0.8333, 0.5299], ["N", 0.0, 0.0, 0.5299], ["N", 0.1667, 0.3333, 0.5299], ["N", 0.3333, 0.6667, 0.5299], ["N", 0.3333, 0.1667, 0.5299], ["N", 0.5, 0.5, 0.5299], ["N", 0.6667, 0.8333, 0.5299], ["N", 0.5, 0.0, 0.5299], ["N", 0.6667, 0.3333, 0.5299], ["N", 0.8333, 0.6667, 0.5299], ["N", 0.8333, 0.1667, 0.5299], ["Ga", 0.0, 0.5, 0.4881], ["Ga", 0.1667, 0.8333, 0.4881], ["Ga", 0.0, 0.0, 0.4881], ["Ga", 0.1667, 0.3333, 0.4881], ["Ga", 0.3333, 0.6667, 0.4881], ["Ga", 0.3333, 0.1667, 0.4881], ["Ga", 0.5, 0.5, 0.4881], ["Ga", 0.6667, 0.8333, 0.4881], ["Ga", 0.5, 0.0, 0.4881], ["Ga", 0.6667, 0.3333, 0.4881], ["Ga", 0.8333, 0.6667, 0.4881], ["Ga", 0.8333, 0.1667, 0.4881], ["N", 0.1667, 0.6667, 0.4744], ["N", 0.3333, 1.0, 0.4744], ["N", 0.1667, 0.1667, 0.4744], ["N", 0.3333, 0.5, 0.4744], ["N", 0.5, 0.8333, 0.4744], ["N", 0.5, 0.3333, 0.4744], ["N", 0.6667, 0.6667, 0.4744], ["N", 0.8333, 1.0, 0.4744], ["N", 0.6667, 0.1667, 0.4744], ["N", 0.8333, 0.5, 0.4744], ["N", 0.0, 0.8333, 0.4744], ["N", 1.0, 0.3333, 0.4744], ["Ga", 0.1667, 0.6667, 0.4327], ["Ga", 0.3333, 1.0, 0.4327], ["Ga", 0.1667, 0.1667, 0.4327], ["Ga", 0.3333, 0.5, 0.4327], ["Ga", 0.5, 0.8333, 0.4327], ["Ga", 0.5, 0.3333, 0.4327], ["Ga", 0.6667, 0.6667, 0.4327], ["Ga", 0.8333, 1.0, 0.4327], ["Ga", 0.6667, 0.1667, 0.4327], ["Ga", 0.8333, 0.5, 0.4327], ["Ga", 0.0, 0.8333, 0.4327], ["Ga", 1.0, 0.3333, 0.4327], ["N", 0.0, 0.5, 0.419], ["N", 0.1667, 0.8333, 0.419], ["N", 0.0, 0.0, 0.419], ["N", 0.1667, 0.3333, 0.419], ["N", 0.3333, 0.6667, 0.419], ["N", 0.3333, 0.1667, 0.419], ["N", 0.5, 0.5, 0.419], ["N", 0.6667, 0.8333, 0.419], ["N", 0.5, 0.0, 0.419], ["N", 0.6667, 0.3333, 0.419], ["N", 0.8333, 0.6667, 0.419], ["N", 0.8333, 0.1667, 0.419], ["Ga", 0.0, 0.5, 0.3772], ["Ga", 0.1667, 0.8333, 0.3772], ["Ga", 0.0, 0.0, 0.3772], ["Ga", 0.1667, 0.3333, 0.3772], ["Ga", 0.3333, 0.6667, 0.3772], ["Ga", 0.3333, 0.1667, 0.3772], ["Ga", 0.5, 0.5, 0.3772], ["Ga", 0.6667, 0.8333, 0.3772], ["Ga", 0.5, 0.0, 0.3772], ["Ga", 0.6667, 0.3333, 0.3772], ["Ga", 0.8333, 0.6667, 0.3772], ["Ga", 0.8333, 0.1667, 0.3772], ["N", 0.1667, 0.6667, 0.3636], ["N", 0.3333, 1.0, 0.3636], ["N", 0.1667, 0.1667, 0.3636], ["N", 0.3333, 0.5, 0.3636], ["N", 0.5, 0.8333, 0.3636], ["N", 0.5, 0.3333, 0.3636], ["N", 0.6667, 0.6667, 0.3636], ["N", 0.8333, 1.0, 0.3636], ["N", 0.6667, 0.1667, 0.3636], ["N", 0.8333, 0.5, 0.3636], ["N", 0.0, 0.8333, 0.3636], ["N", 1.0, 0.3333, 0.3636], ["H", 0.3333, 1.0, 0.3418], ["H", 0.1667, 0.1667, 0.3418], ["H", 0.3333, 0.5, 0.3418], ["H", 0.5, 0.8333, 0.3418], ["H", 0.6667, 0.6667, 0.3418], ["H", 0.6667, 0.1667, 0.3418], ["H", 0.8333, 0.5, 0.3418], ["H", 0.0, 0.8333, 0.3418], ["H", 1.0, 0.3333, 0.3418], ["Ga", 0.0019, 0.4989, 0.0016], ["Ga", 0.1666, 0.831, 0.0015], ["Ga", 0.9991, 0.9988, 0.9999], ["Ga", 0.1678, 0.3326, 0.0003], ["Ga", 0.3329, 0.6656, 0.0012], ["Ga", 0.3344, 0.1672, 0.9985], ["Ga", 0.5017, 0.501, 0.0003], ["Ga", 0.6662, 0.8321, 0.0001], ["Ga", 0.4983, 0.0003, 0.998], ["Ga", 0.6659, 0.3339, 0.9998], ["Ga", 0.8367, 0.67, 0.9987], ["Ga", 0.8337, 0.1663, 0.0021], ["N", 0.1672, 0.6647, 0.015], ["N", 0.3338, 0.0019, 0.0131], ["N", 0.1675, 0.1655, 0.0128], ["N", 0.3345, 0.4994, 0.0139], ["N", 0.5002, 0.8357, 0.013], ["N", 0.4988, 0.3328, 0.0136], ["N", 0.6683, 0.6668, 0.0139], ["N", 0.8315, 0.9985, 0.014], ["N", 0.6643, 0.1661, 0.0129], ["N", 0.8345, 0.5005, 0.013], ["N", 0.0012, 0.8331, 0.0139], ["N", 0.0017, 0.3316, 0.0145], ["Ga", 0.1669, 0.6664, 0.0561], ["Ga", 0.334, 0.0009, 0.055], ["Ga", 0.1672, 0.1664, 0.0549], ["Ga", 0.3338, 0.4999, 0.0555], ["Ga", 0.5005, 0.8343, 0.0551], ["Ga", 0.4996, 0.3332, 0.0552], ["Ga", 0.6671, 0.6667, 0.0553], ["Ga", 0.8331, 0.9993, 0.0555], ["Ga", 0.6656, 0.1664, 0.0551], ["Ga", 0.8333, 0.5004, 0.055], ["Ga", 0.9998, 0.833, 0.0554], ["Ga", 0.0008, 0.3332, 0.0559], ["N", 0.0, 0.5, 0.0691], ["N", 0.1667, 0.8333, 0.0691], ["N", 0.0, 0.0, 0.0691], ["N", 0.1667, 0.3333, 0.0691], ["N", 0.3333, 0.6667, 0.0691], ["N", 0.3333, 0.1667, 0.0691], ["N", 0.5, 0.5, 0.0691], ["N", 0.6667, 0.8333, 0.0691], ["N", 0.5, 0.0, 0.0691], ["N", 0.6667, 0.3333, 0.0691], ["N", 0.8333, 0.6667, 0.0691], ["N", 0.8333, 0.1667, 0.0691], ["Ga", 0.0, 0.5, 0.1109], ["Ga", 0.1667, 0.8333, 0.1109], ["Ga", 0.0, 0.0, 0.1109], ["Ga", 0.1667, 0.3333, 0.1109], ["Ga", 0.3333, 0.6667, 0.1109], ["Ga", 0.3333, 0.1667, 0.1109], ["Ga", 0.5, 0.5, 0.1109], ["Ga", 0.6667, 0.8333, 0.1109], ["Ga", 0.5, 0.0, 0.1109], ["Ga", 0.6667, 0.3333, 0.1109], ["Ga", 0.8333, 0.6667, 0.1109], ["Ga", 0.8333, 0.1667, 0.1109], ["N", 0.1667, 0.6667, 0.1246], ["N", 0.3333, 1.0, 0.1246], ["N", 0.1667, 0.1667, 0.1246], ["N", 0.3333, 0.5, 0.1246], ["N", 0.5, 0.8333, 0.1246], ["N", 0.5, 0.3333, 0.1246], ["N", 0.6667, 0.6667, 0.1246], ["N", 0.8333, 1.0, 0.1246], ["N", 0.6667, 0.1667, 0.1246], ["N", 0.8333, 0.5, 0.1246], ["N", 0.0, 0.8333, 0.1246], ["N", 1.0, 0.3333, 0.1246], ["Ga", 0.1667, 0.6667, 0.1663], ["Ga", 0.3333, 1.0, 0.1663], ["Ga", 0.1667, 0.1667, 0.1663], ["Ga", 0.3333, 0.5, 0.1663], ["Ga", 0.5, 0.8333, 0.1663], ["Ga", 0.5, 0.3333, 0.1663], ["Ga", 0.6667, 0.6667, 0.1663], ["Ga", 0.8333, 1.0, 0.1663], ["Ga", 0.6667, 0.1667, 0.1663], ["Ga", 0.8333, 0.5, 0.1663], ["Ga", 0.0, 0.8333, 0.1663], ["Ga", 1.0, 0.3333, 0.1663], ["N", 0.0, 0.5, 0.18], ["N", 0.1667, 0.8333, 0.18], ["N", 0.0, 0.0, 0.18], ["N", 0.1667, 0.3333, 0.18], ["N", 0.3333, 0.6667, 0.18], ["N", 0.3333, 0.1667, 0.18], ["N", 0.5, 0.5, 0.18], ["N", 0.6667, 0.8333, 0.18], ["N", 0.5, 0.0, 0.18], ["N", 0.6667, 0.3333, 0.18], ["N", 0.8333, 0.6667, 0.18], ["N", 0.8333, 0.1667, 0.18], ["Ga", 0.0, 0.5, 0.2218], ["Ga", 0.1667, 0.8333, 0.2218], ["Ga", 0.0, 0.0, 0.2218], ["Ga", 0.1667, 0.3333, 0.2218], ["Ga", 0.3333, 0.6667, 0.2218], ["Ga", 0.3333, 0.1667, 0.2218], ["Ga", 0.5, 0.5, 0.2218], ["Ga", 0.6667, 0.8333, 0.2218], ["Ga", 0.5, 0.0, 0.2218], ["Ga", 0.6667, 0.3333, 0.2218], ["Ga", 0.8333, 0.6667, 0.2218], ["Ga", 0.8333, 0.1667, 0.2218], ["N", 0.1667, 0.6667, 0.2355], ["N", 0.3333, 1.0, 0.2355], ["N", 0.1667, 0.1667, 0.2355], ["N", 0.3333, 0.5, 0.2355], ["N", 0.5, 0.8333, 0.2355], ["N", 0.5, 0.3333, 0.2355], ["N", 0.6667, 0.6667, 0.2355], ["N", 0.8333, 1.0, 0.2355], ["N", 0.6667, 0.1667, 0.2355], ["N", 0.8333, 0.5, 0.2355], ["N", 0.0, 0.8333, 0.2355], ["N", 1.0, 0.3333, 0.2355], ["H", 0.3333, 1.0, 0.2572], ["H", 0.1667, 0.1667, 0.2572], ["H", 0.3333, 0.5, 0.2572], ["H", 0.5, 0.8333, 0.2572], ["H", 0.6667, 0.6667, 0.2572], ["H", 0.6667, 0.1667, 0.2572], ["H", 0.8333, 0.5, 0.2572], ["H", 0.0, 0.8333, 0.2572], ["H", 1.0, 0.3333, 0.2572], ["O", 0.3387, 0.6609, 0.9613], ["O", 0.3173, 0.9645, 0.915], ["Nb", 0.6726, 0.3132, 0.8143], ["Hf", 0.6696, 0.0206, 0.6626], ["O", 0.8081, 0.0072, 0.9149], ["N", 0.0957, 0.8502, 0.7396], ["Nb", 0.9509, 0.7913, 0.7155], ["O", 0.8304, 0.1658, 0.6374], ["Nb", 0.5074, 0.678, 0.9342], ["Hf", 0.9831, 0.2809, 0.6675], ["Hf", 0.4843, 0.145, 0.9278], ["O", 0.2857, 0.1862, 0.7381], ["Nb", 0.1494, 0.2714, 0.7427], ["O", 0.8748, 0.3603, 0.6887], ["O", 0.1997, 0.3712, 0.7777], ["N", 0.8272, 0.6713, 0.9582], ["O", 0.4954, 0.3371, 0.914], ["O", 0.189, 0.3433, 0.9602], ["O", 0.3471, 0.1837, 0.9577], ["O", 0.9785, 0.9019, 0.9002], ["O", 0.9959, 0.1473, 0.8581], ["Nb", 0.0892, 0.3445, 0.8677], ["O", 0.1961, 0.1996, 0.9075], ["O", 0.8202, 0.6385, 0.6388], ["Hf", 0.4986, 0.2012, 0.664], ["Hf", 0.0462, 0.523, 0.7144], ["Hf", 0.5689, 0.0055, 0.7804], ["O", 0.7728, 0.4865, 0.9081], ["O", 0.7421, 0.7154, 0.7943], ["O", 0.0265, 0.707, 0.8098], ["O", 0.1948, 0.7151, 0.6937], ["N", 0.3712, 0.287, 0.6784], ["O", 0.3396, 0.4995, 0.9199], ["Nb", 0.3861, 0.0463, 0.8456], ["Nb", 0.3164, 0.3122, 0.9324], ["Hf", 0.8151, 0.0081, 0.7319], ["O", 0.8332, 0.0793, 0.69], ["O", 0.3407, 0.7027, 0.6377], ["O", 0.2046, 0.0465, 0.85], ["Nb", 0.3019, 0.8446, 0.668], ["O", 0.7148, 0.1208, 0.738], ["Hf", 0.8172, 0.4921, 0.6618], ["O", 0.4721, 0.8027, 0.9164], ["O", 0.8391, 0.1796, 0.9628], ["O", 0.3044, 0.4066, 0.7197], ["O", 0.6822, 0.1972, 0.9144], ["O", 0.1502, 0.4644, 0.6838], ["N", 0.3158, 0.0127, 0.687], ["O", 0.0314, 0.4856, 0.9629], ["O", 0.6378, 0.3858, 0.6921], ["O", 0.1621, 0.3408, 0.6391], ["O", 0.0575, 0.4735, 0.8486], ["Nb", 0.836, 0.1788, 0.9244], ["O", 0.6513, 0.3363, 0.6371], ["O", 0.4448, 0.52, 0.6376], ["O", 0.41, 0.9601, 0.7558], ["O", 0.3254, 0.1372, 0.6361], ["O", 0.5402, 0.2388, 0.7374], ["O", 0.9037, 0.8601, 0.8416], ["O", 0.1872, 0.6471, 0.9158], ["Nb", 0.498, 0.7035, 0.6561], ["N", 0.4811, 0.1421, 0.8774], ["O", 0.6744, 0.9077, 0.7658], ["N", 0.6649, 0.8457, 0.6403], ["O", 0.0016, 0.0845, 0.7477], ["Nb", 0.0297, 0.9953, 0.8652], ["Hf", 0.8311, 0.654, 0.8281], ["O", 0.6559, 0.8113, 0.9603], ["O", 0.1827, 0.8326, 0.6387], ["O", 0.4567, 0.6652, 0.771], ["O", 0.6491, 0.3421, 0.9602], ["Nb", 0.1475, 0.4819, 0.9358], ["Nb", 0.11, 0.6729, 0.84], ["O", 0.5045, 0.0273, 0.6388], ["O", 0.6213, 0.1455, 0.6865], ["O", 0.9767, 0.9844, 0.9617], ["O", 0.4878, 0.85, 0.68], ["Nb", 0.3089, 0.8207, 0.9357], ["O", 0.5784, 0.5261, 0.7468], ["O", 0.6547, 0.665, 0.9163], ["O", 0.2619, 0.8401, 0.8533], ["O", 0.747, 0.3063, 0.8495], ["O", 0.49, 0.9856, 0.8188], ["N", 0.7866, 0.8043, 0.7303], ["O", 0.6615, 0.498, 0.8495], ["O", 0.477, 0.2197, 0.82], ["Nb", 0.6531, 0.7093, 0.7622], ["O", 0.4654, 0.5854, 0.6883], ["O", 0.8588, 0.4314, 0.7388], ["O", 0.1729, 0.5987, 0.7489], ["O", 0.5084, 0.504, 0.96], ["O", 0.7045, 0.204, 0.7887], ["Hf", 0.2933, 0.0081, 0.7327], ["O", 0.1155, 0.21, 0.6851], ["Nb", 0.1749, 0.0868, 0.6667], ["Nb", 0.6873, 0.5121, 0.9399], ["Hf", 0.6457, 0.3628, 0.8778], ["O", 0.9539, 0.6446, 0.8604], ["O", 0.0509, 0.0373, 0.6369], ["Hf", 0.8506, 0.8563, 0.9341], ["O", 0.9252, 0.6205, 0.6973], ["O", 0.2371, 0.6379, 0.8103], ["O", 0.7677, 0.4887, 0.7996], ["O", 0.1863, 0.8091, 0.9634], ["O", 0.0315, 0.3275, 0.7287], ["O", 0.0318, 0.9327, 0.6881], ["O", 0.4778, 0.9987, 0.958], ["Hf", 0.4735, 0.3661, 0.721], ["Nb", 0.7154, 0.2769, 0.7219], ["N", 0.0187, 0.3378, 0.9092], ["Nb", 0.2671, 0.5709, 0.778], ["Nb", 0.299, 0.4112, 0.6742], ["O", 0.959, 0.4631, 0.6393], ["O", 0.2647, 0.4108, 0.8633]]}, "structure_after_r2scan": {"lattice_angstrom": [[9.567, 5.524, 0.0], [-9.567, 5.524, 0.0], [0.0, 0.0, 46.84]], "sites_fractional": [["Ga", 0.9953, 0.496, 0.6007], ["Ga", 0.166, 0.8326, 0.5996], ["Ga", 0.0044, 0.0031, 0.5988], ["Ga", 0.1676, 0.3353, 0.5995], ["Ga", 0.3307, 0.6699, 0.5979], ["Ga", 0.3306, 0.1632, 0.5973], ["Ga", 0.4932, 0.5012, 0.5991], ["Ga", 0.6693, 0.8356, 0.5994], ["Ga", 0.4985, 0.0019, 0.5991], ["Ga", 0.6662, 0.3351, 0.5977], ["Ga", 0.8313, 0.6644, 0.6007], ["Ga", 0.8341, 0.1683, 0.598], ["N", 0.1613, 0.6639, 0.5859], ["N", 0.3319, 0.9971, 0.5844], ["N", 0.1685, 0.1705, 0.5846], ["N", 0.3292, 0.5026, 0.5847], ["N", 0.5013, 0.8363, 0.5853], ["N", 0.4972, 0.3354, 0.5858], ["N", 0.6647, 0.6658, 0.5862], ["N", 0.836, 0.0009, 0.5856], ["N", 0.6663, 0.1673, 0.5852], ["N", 0.8328, 0.5001, 0.5849], ["N", 0.9988, 0.8326, 0.5864], ["N", 0.0008, 0.3334, 0.5855], ["Ga", 0.1654, 0.6659, 0.544], ["Ga", 0.3332, 0.999, 0.5433], ["Ga", 0.1668, 0.1676, 0.5433], ["Ga", 0.3324, 0.5001, 0.5434], ["Ga", 0.5004, 0.8341, 0.5437], ["Ga", 0.4997, 0.3341, 0.5437], ["Ga", 0.6668, 0.6665, 0.5442], ["Ga", 0.8337, 0.9999, 0.5437], ["Ga", 0.6665, 0.1665, 0.5435], ["Ga", 0.8339, 0.5006, 0.5438], ["Ga", 0.9997, 0.8328, 0.5443], ["Ga", 0.0006, 0.334, 0.5439], ["N", 0.0, 0.5, 0.5299], ["N", 0.1667, 0.8333, 0.5299], ["N", 0.0, 0.0, 0.5299], ["N", 0.1667, 0.3333, 0.5299], ["N", 0.3333, 0.6667, 0.5299], ["N", 0.3333, 0.1667, 0.5299], ["N", 0.5, 0.5, 0.5299], ["N", 0.6667, 0.8333, 0.5299], ["N", 0.5, 0.0, 0.5299], ["N", 0.6667, 0.3333, 0.5299], ["N", 0.8333, 0.6667, 0.5299], ["N", 0.8333, 0.1667, 0.5299], ["Ga", 0.0, 0.5, 0.4881], ["Ga", 0.1667, 0.8333, 0.4881], ["Ga", 0.0, 0.0, 0.4881], ["Ga", 0.1667, 0.3333, 0.4881], ["Ga", 0.3333, 0.6667, 0.4881], ["Ga", 0.3333, 0.1667, 0.4881], ["Ga", 0.5, 0.5, 0.4881], ["Ga", 0.6667, 0.8333, 0.4881], ["Ga", 0.5, 0.0, 0.4881], ["Ga", 0.6667, 0.3333, 0.4881], ["Ga", 0.8333, 0.6667, 0.4881], ["Ga", 0.8333, 0.1667, 0.4881], ["N", 0.1667, 0.6667, 0.4744], ["N", 0.3333, 1.0, 0.4744], ["N", 0.1667, 0.1667, 0.4744], ["N", 0.3333, 0.5, 0.4744], ["N", 0.5, 0.8333, 0.4744], ["N", 0.5, 0.3333, 0.4744], ["N", 0.6667, 0.6667, 0.4744], ["N", 0.8333, 1.0, 0.4744], ["N", 0.6667, 0.1667, 0.4744], ["N", 0.8333, 0.5, 0.4744], ["N", 0.0, 0.8333, 0.4744], ["N", 1.0, 0.3333, 0.4744], ["Ga", 0.1667, 0.6667, 0.4327], ["Ga", 0.3333, 1.0, 0.4327], ["Ga", 0.1667, 0.1667, 0.4327], ["Ga", 0.3333, 0.5, 0.4327], ["Ga", 0.5, 0.8333, 0.4327], ["Ga", 0.5, 0.3333, 0.4327], ["Ga", 0.6667, 0.6667, 0.4327], ["Ga", 0.8333, 1.0, 0.4327], ["Ga", 0.6667, 0.1667, 0.4327], ["Ga", 0.8333, 0.5, 0.4327], ["Ga", 0.0, 0.8333, 0.4327], ["Ga", 1.0, 0.3333, 0.4327], ["N", 0.0, 0.5, 0.419], ["N", 0.1667, 0.8333, 0.419], ["N", 0.0, 0.0, 0.419], ["N", 0.1667, 0.3333, 0.419], ["N", 0.3333, 0.6667, 0.419], ["N", 0.3333, 0.1667, 0.419], ["N", 0.5, 0.5, 0.419], ["N", 0.6667, 0.8333, 0.419], ["N", 0.5, 0.0, 0.419], ["N", 0.6667, 0.3333, 0.419], ["N", 0.8333, 0.6667, 0.419], ["N", 0.8333, 0.1667, 0.419], ["Ga", 0.0, 0.5, 0.3772], ["Ga", 0.1667, 0.8333, 0.3772], ["Ga", 0.0, 0.0, 0.3772], ["Ga", 0.1667, 0.3333, 0.3772], ["Ga", 0.3333, 0.6667, 0.3772], ["Ga", 0.3333, 0.1667, 0.3772], ["Ga", 0.5, 0.5, 0.3772], ["Ga", 0.6667, 0.8333, 0.3772], ["Ga", 0.5, 0.0, 0.3772], ["Ga", 0.6667, 0.3333, 0.3772], ["Ga", 0.8333, 0.6667, 0.3772], ["Ga", 0.8333, 0.1667, 0.3772], ["N", 0.1667, 0.6667, 0.3636], ["N", 0.3333, 1.0, 0.3636], ["N", 0.1667, 0.1667, 0.3636], ["N", 0.3333, 0.5, 0.3636], ["N", 0.5, 0.8333, 0.3636], ["N", 0.5, 0.3333, 0.3636], ["N", 0.6667, 0.6667, 0.3636], ["N", 0.8333, 1.0, 0.3636], ["N", 0.6667, 0.1667, 0.3636], ["N", 0.8333, 0.5, 0.3636], ["N", 0.0, 0.8333, 0.3636], ["N", 1.0, 0.3333, 0.3636], ["H", 0.3333, 1.0, 0.3418], ["H", 0.1667, 0.1667, 0.3418], ["H", 0.3333, 0.5, 0.3418], ["H", 0.5, 0.8333, 0.3418], ["H", 0.6667, 0.6667, 0.3418], ["H", 0.6667, 0.1667, 0.3418], ["H", 0.8333, 0.5, 0.3418], ["H", 0.0, 0.8333, 0.3418], ["H", 1.0, 0.3333, 0.3418], ["Ga", 0.0035, 0.4987, 0.0014], ["Ga", 0.1673, 0.8305, 0.0015], ["Ga", 0.9999, 0.9986, 0.9997], ["Ga", 0.1691, 0.3327, 0.0002], ["Ga", 0.3341, 0.6658, 0.0012], ["Ga", 0.3358, 0.1673, 0.9985], ["Ga", 0.5029, 0.5011, 0.0001], ["Ga", 0.667, 0.8318, 0.0003], ["Ga", 0.4991, 0.0002, 0.9978], ["Ga", 0.6674, 0.3348, 0.9999], ["Ga", 0.8368, 0.6696, 0.9986], ["Ga", 0.8345, 0.1662, 0.0017], ["N", 0.1683, 0.6645, 0.015], ["N", 0.3347, 0.0017, 0.013], ["N", 0.1686, 0.1655, 0.0127], ["N", 0.3357, 0.4995, 0.0139], ["N", 0.5012, 0.8361, 0.0131], ["N", 0.5, 0.3331, 0.0136], ["N", 0.6689, 0.6666, 0.014], ["N", 0.8326, 0.9986, 0.0139], ["N", 0.6653, 0.1663, 0.0128], ["N", 0.8364, 0.5008, 0.013], ["N", 0.0021, 0.8331, 0.0138], ["N", 0.0027, 0.331, 0.0144], ["Ga", 0.167, 0.6664, 0.056], ["Ga", 0.334, 0.0009, 0.0549], ["Ga", 0.1672, 0.1664, 0.0548], ["Ga", 0.3339, 0.4999, 0.0554], ["Ga", 0.5005, 0.8344, 0.055], ["Ga", 0.4996, 0.3333, 0.0552], ["Ga", 0.6671, 0.6665, 0.0553], ["Ga", 0.8332, 0.9994, 0.0554], ["Ga", 0.6657, 0.1664, 0.055], ["Ga", 0.8336, 0.5006, 0.055], ["Ga", 0.9998, 0.833, 0.0552], ["Ga", 0.0008, 0.3331, 0.0558], ["N", 0.0, 0.5, 0.0691], ["N", 0.1667, 0.8333, 0.0691], ["N", 0.0, 0.0, 0.0691], ["N", 0.1667, 0.3333, 0.0691], ["N", 0.3333, 0.6667, 0.0691], ["N", 0.3333, 0.1667, 0.0691], ["N", 0.5, 0.5, 0.0691], ["N", 0.6667, 0.8333, 0.0691], ["N", 0.5, 0.0, 0.0691], ["N", 0.6667, 0.3333, 0.0691], ["N", 0.8333, 0.6667, 0.0691], ["N", 0.8333, 0.1667, 0.0691], ["Ga", 0.0, 0.5, 0.1109], ["Ga", 0.1667, 0.8333, 0.1109], ["Ga", 0.0, 0.0, 0.1109], ["Ga", 0.1667, 0.3333, 0.1109], ["Ga", 0.3333, 0.6667, 0.1109], ["Ga", 0.3333, 0.1667, 0.1109], ["Ga", 0.5, 0.5, 0.1109], ["Ga", 0.6667, 0.8333, 0.1109], ["Ga", 0.5, 0.0, 0.1109], ["Ga", 0.6667, 0.3333, 0.1109], ["Ga", 0.8333, 0.6667, 0.1109], ["Ga", 0.8333, 0.1667, 0.1109], ["N", 0.1667, 0.6667, 0.1246], ["N", 0.3333, 1.0, 0.1246], ["N", 0.1667, 0.1667, 0.1246], ["N", 0.3333, 0.5, 0.1246], ["N", 0.5, 0.8333, 0.1246], ["N", 0.5, 0.3333, 0.1246], ["N", 0.6667, 0.6667, 0.1246], ["N", 0.8333, 1.0, 0.1246], ["N", 0.6667, 0.1667, 0.1246], ["N", 0.8333, 0.5, 0.1246], ["N", 0.0, 0.8333, 0.1246], ["N", 1.0, 0.3333, 0.1246], ["Ga", 0.1667, 0.6667, 0.1663], ["Ga", 0.3333, 1.0, 0.1663], ["Ga", 0.1667, 0.1667, 0.1663], ["Ga", 0.3333, 0.5, 0.1663], ["Ga", 0.5, 0.8333, 0.1663], ["Ga", 0.5, 0.3333, 0.1663], ["Ga", 0.6667, 0.6667, 0.1663], ["Ga", 0.8333, 1.0, 0.1663], ["Ga", 0.6667, 0.1667, 0.1663], ["Ga", 0.8333, 0.5, 0.1663], ["Ga", 0.0, 0.8333, 0.1663], ["Ga", 1.0, 0.3333, 0.1663], ["N", 0.0, 0.5, 0.18], ["N", 0.1667, 0.8333, 0.18], ["N", 0.0, 0.0, 0.18], ["N", 0.1667, 0.3333, 0.18], ["N", 0.3333, 0.6667, 0.18], ["N", 0.3333, 0.1667, 0.18], ["N", 0.5, 0.5, 0.18], ["N", 0.6667, 0.8333, 0.18], ["N", 0.5, 0.0, 0.18], ["N", 0.6667, 0.3333, 0.18], ["N", 0.8333, 0.6667, 0.18], ["N", 0.8333, 0.1667, 0.18], ["Ga", 0.0, 0.5, 0.2218], ["Ga", 0.1667, 0.8333, 0.2218], ["Ga", 0.0, 0.0, 0.2218], ["Ga", 0.1667, 0.3333, 0.2218], ["Ga", 0.3333, 0.6667, 0.2218], ["Ga", 0.3333, 0.1667, 0.2218], ["Ga", 0.5, 0.5, 0.2218], ["Ga", 0.6667, 0.8333, 0.2218], ["Ga", 0.5, 0.0, 0.2218], ["Ga", 0.6667, 0.3333, 0.2218], ["Ga", 0.8333, 0.6667, 0.2218], ["Ga", 0.8333, 0.1667, 0.2218], ["N", 0.1667, 0.6667, 0.2355], ["N", 0.3333, 1.0, 0.2355], ["N", 0.1667, 0.1667, 0.2355], ["N", 0.3333, 0.5, 0.2355], ["N", 0.5, 0.8333, 0.2355], ["N", 0.5, 0.3333, 0.2355], ["N", 0.6667, 0.6667, 0.2355], ["N", 0.8333, 1.0, 0.2355], ["N", 0.6667, 0.1667, 0.2355], ["N", 0.8333, 0.5, 0.2355], ["N", 0.0, 0.8333, 0.2355], ["N", 1.0, 0.3333, 0.2355], ["H", 0.3333, 1.0, 0.2572], ["H", 0.1667, 0.1667, 0.2572], ["H", 0.3333, 0.5, 0.2572], ["H", 0.5, 0.8333, 0.2572], ["H", 0.6667, 0.6667, 0.2572], ["H", 0.6667, 0.1667, 0.2572], ["H", 0.8333, 0.5, 0.2572], ["H", 0.0, 0.8333, 0.2572], ["H", 1.0, 0.3333, 0.2572], ["O", 0.3422, 0.6634, 0.9616], ["O", 0.3116, 0.9586, 0.9156], ["Nb", 0.6724, 0.3032, 0.8147], ["Hf", 0.6745, 0.0156, 0.6633], ["O", 0.8035, 0.003, 0.9152], ["N", 0.1052, 0.8509, 0.7398], ["Nb", 0.9604, 0.788, 0.7155], ["O", 0.8338, 0.1601, 0.6378], ["Nb", 0.5094, 0.6798, 0.9343], ["Hf", 0.9874, 0.2718, 0.6684], ["Hf", 0.4795, 0.1389, 0.9274], ["O", 0.2918, 0.1852, 0.7386], ["Nb", 0.1572, 0.2684, 0.7434], ["O", 0.8779, 0.3529, 0.6886], ["O", 0.2108, 0.3743, 0.7777], ["N", 0.828, 0.6702, 0.9582], ["O", 0.4991, 0.3361, 0.914], ["O", 0.1918, 0.3432, 0.9603], ["O", 0.3508, 0.1846, 0.9581], ["O", 0.9778, 0.8996, 0.9], ["O", 0.9986, 0.1382, 0.8578], ["Nb", 0.0892, 0.3347, 0.8676], ["O", 0.2012, 0.1987, 0.9085], ["O", 0.8244, 0.6348, 0.639], ["Hf", 0.5037, 0.1975, 0.6641], ["Hf", 0.0509, 0.5173, 0.714], ["Hf", 0.5737, 0.9958, 0.781], ["O", 0.7765, 0.4884, 0.9076], ["O", 0.7438, 0.7031, 0.7944], ["O", 0.0299, 0.696, 0.8088], ["O", 0.2005, 0.7102, 0.6931], ["N", 0.3754, 0.2826, 0.6782], ["O", 0.3412, 0.501, 0.9202], ["Nb", 0.3888, 0.0393, 0.8457], ["Nb", 0.3227, 0.315, 0.9324], ["Hf", 0.8281, 0.0089, 0.733], ["O", 0.8377, 0.0722, 0.6904], ["O", 0.3446, 0.6989, 0.6379], ["O", 0.2049, 0.0359, 0.8502], ["Nb", 0.3075, 0.8421, 0.6678], ["O", 0.7179, 0.1135, 0.7378], ["Hf", 0.8226, 0.4888, 0.6619], ["O", 0.4729, 0.8046, 0.9167], ["O", 0.84, 0.1796, 0.9625], ["O", 0.3091, 0.4033, 0.7196], ["O", 0.6829, 0.201, 0.914], ["O", 0.1532, 0.4577, 0.6838], ["N", 0.3226, 0.0102, 0.6871], ["O", 0.0349, 0.4839, 0.963], ["O", 0.6427, 0.3814, 0.6922], ["O", 0.1655, 0.3337, 0.6394], ["O", 0.0623, 0.4648, 0.8478], ["Nb", 0.8333, 0.1755, 0.924], ["O", 0.6563, 0.332, 0.6373], ["O", 0.4489, 0.5181, 0.6374], ["O", 0.4153, 0.9555, 0.7565], ["O", 0.331, 0.1346, 0.636], ["O", 0.5404, 0.2309, 0.7366], ["O", 0.9034, 0.8469, 0.8411], ["O", 0.1867, 0.6424, 0.9155], ["Nb", 0.5016, 0.6998, 0.6569], ["N", 0.479, 0.1345, 0.8781], ["O", 0.6931, 0.9106, 0.7672], ["N", 0.6663, 0.8395, 0.6404], ["O", 0.0121, 0.082, 0.7496], ["Nb", 0.0288, 0.9842, 0.864], ["Hf", 0.8364, 0.6423, 0.8271], ["O", 0.6563, 0.8113, 0.9607], ["O", 0.1875, 0.8322, 0.6388], ["O", 0.468, 0.675, 0.7699], ["O", 0.6542, 0.3472, 0.9606], ["Nb", 0.1472, 0.4766, 0.9354], ["Nb", 0.1152, 0.6643, 0.8392], ["O", 0.5071, 0.0211, 0.6392], ["O", 0.6254, 0.14, 0.6865], ["O", 0.9774, 0.9828, 0.9615], ["O", 0.493, 0.8445, 0.6809], ["Nb", 0.3057, 0.8144, 0.9354], ["O", 0.583, 0.5239, 0.7467], ["O", 0.6551, 0.6661, 0.9161], ["O", 0.265, 0.8323, 0.8529], ["O", 0.7493, 0.2905, 0.8495], ["O", 0.496, 0.9788, 0.8194], ["N", 0.798, 0.8047, 0.7307], ["O", 0.6665, 0.4804, 0.8485], ["O", 0.4752, 0.209, 0.8201], ["Nb", 0.6611, 0.7078, 0.762], ["O", 0.4749, 0.5784, 0.6885], ["O", 0.8628, 0.4225, 0.7388], ["O", 0.1766, 0.5939, 0.7483], ["O", 0.5101, 0.505, 0.96], ["O", 0.7026, 0.1957, 0.7882], ["Hf", 0.3032, 0.0088, 0.7332], ["O", 0.1208, 0.2034, 0.6856], ["Nb", 0.1794, 0.0815, 0.6664], ["Nb", 0.6906, 0.5122, 0.9392], ["Hf", 0.6524, 0.3508, 0.878], ["O", 0.9593, 0.6359, 0.8598], ["O", 0.0526, 0.0332, 0.637], ["Hf", 0.8521, 0.856, 0.9338], ["O", 0.9318, 0.6142, 0.6977], ["O", 0.2455, 0.6337, 0.8097], ["O", 0.7724, 0.4759, 0.799], ["O", 0.1852, 0.8048, 0.9635], ["O", 0.0336, 0.3165, 0.7283], ["O", 0.0382, 0.926, 0.6875], ["O", 0.4787, 0.9986, 0.9579], ["Hf", 0.4801, 0.3648, 0.7209], ["Nb", 0.7189, 0.2695, 0.7218], ["N", 0.0184, 0.3313, 0.9093], ["Nb", 0.2775, 0.573, 0.7769], ["Nb", 0.3052, 0.4069, 0.6742], ["O", 0.9629, 0.4611, 0.6392], ["O", 0.2656, 0.4034, 0.8655]]}, "definitions": "The barrier for holes is the channel's valence edge less the insulator's, and that for electrons is the insulator's conduction edge less the channel's. By our own rule, the glass's valence edge passes over one filled level for every 20 anions, which in oxides usually puts it 0.2 to 0.7 eV under the highest, and with nitrogen can put it further. Its conduction edge passes over up to as many empty levels that are spread over fewer than ten atoms.", "run_times": ["r²SCAN and HSE06 on the channel's crystal (4 atoms): 11 s on 16 vCPUs (Intel Xeon).", "melt, quench and vibrations of the glass with PET-MAD, 6 runs (102 atoms): 1,365 to 2,168 s each on 4 vCPUs (AMD EPYC, Intel Xeon).", "r²SCAN relaxation of the glass in the DFT code, 6 runs (102 atoms): 364 to 1,121 s each on 16 vCPUs (AMD EPYC, Intel Xeon).", "levels of the glass in the DFT code, once with HSE06 and twice with dielectric-dependent PBE0, 6 runs (102 atoms): 673 to 873 s each on 16 vCPUs (Intel Xeon).", "melt and quench of the insulator on the channel with PET-MAD, 10 runs (282 atoms): 550 to 1,756 s each on 16 vCPUs (AMD EPYC, Intel Xeon).", "r²SCAN relaxation of the stack in the DFT code, 10 runs (372 atoms): 500 to 2,485 s each on 16 vCPUs (AMD EPYC, Intel Xeon)."]}